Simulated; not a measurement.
{"formula": "PdPt2Sb2", "space_group": "R-3m", "property": "barrier to an atom's migration", "of": {"atom": "Pt", "mechanism": "interstitial", "path": "the easiest"}, "method": {"name": "a search for hops in the learned potential PET-MAD, which gave no path to be calculated in r²SCAN", "program": "UPET 0.3.1 and ASE 3.30", "known_error": "For self-interstitials in our tests, plain r²SCAN was within 0.06 eV of the measured barrier in four pure metals, and 0.8 eV above it in platinum."}, "notes": ["Within one search, any second potential only recalculates the energies, with no atom moved, and its figures aren't given here.", "The values leave out spin–orbit coupling."], "structure": {"cell": {"a": 4.031, "c": 21.258}, "sites": [["Pd", "3a", 0, 0, 0], ["Pt", "6c", 0, 0, 0.1312], ["Sb", "6c", 0, 0, 0.4079]], "relaxed_in": "r²SCAN", "starting_structure": "a calculated one from the Alexandria database"}, "values": {"barrier_eV": null}, "ground_state": {"method": "r²SCAN", "program": "dft", "energy_above_hull_meV_per_atom": 2, "magnetic_order": "none"}, "notes_on_the_results": {"notes": ["No barrier is given, since in the learned potential PET-MAD the atoms round the interstitial rearrange too far for it to be followed from site to site. That rests on structures that the potential relaxed and DFT didn't."]}, "run_times": {"this_property": ["The learned potential PET-MAD, relaxations and nudged elastic bands for an interstitial's hops, unfinished (81 atoms): 76 s on 16 vCPUs (AMD EPYC)."]}}